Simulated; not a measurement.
{"formula": "AuSO4", "space_group": "P-1", "property": "Bader charges", "method": {"name": "r²SCAN+rVV10, with Bader's analysis of the density", "program": "our DFT code", "known_error": "In our tests on over 100 crystals, our DFT code's and VASP's mean charges of an element differed by 0.01 e in the median, and by about 0.3 e at most, in perchlorates, where our DFT code's match a calculation with all the electrons."}, "notes": ["Sites are numbered by element in the order of the structure's list, and are given only where an element's atoms differ by 0.05 e or more.", "A Bader charge is not an oxidation state: in a salt it's usually smaller, and in an alloy it also counts how the atoms share the space.", "Our own script averages the atoms' charges, and gives any maximum of the density on a bond between two like atoms of a non-metal or metalloid to those atoms.", "The values leave out spin–orbit coupling."], "caution": "The crystal's structure or ground state is in some doubt; see the notes after the results.", "values": {"mean_charges_e": {"Au": 1.0, "S": 4.0, "O": -1.25}, "charges_of_unlike_sites_e": {"Au1": 0.68, "Au2": 1.32, "O1": -1.29, "O2": -1.18, "O3": -1.19, "O4": -1.33}, "mean_basin_volumes_Å3": {"Au": 22.4, "S": 3.7, "O": 14.7}}, "structure": {"cell": {"a": 4.756, "b": 4.938, "c": 8.266, "alpha": 72.98, "beta": 73.05, "gamma": 68.97}, "sites": [["Au", "1a", 0, 0, 0], ["Au", "1h", 0.5, 0.5, 0.5], ["S", "2i", 0.1636, 0.4146, 0.2627], ["O", "2i", 0.1271, 0.736, 0.2266], ["O", "2i", 0.1486, 0.6412, 0.6918], ["O", "2i", 0.2821, 0.2832, 0.431], ["O", "2i", 0.3495, 0.2614, 0.1277]], "relaxed_in": "r²SCAN+rVV10", "starting_structure": "a calculated one from the Alexandria database"}, "ground_state": {"method": "r²SCAN+rVV10", "program": "our DFT code", "energy_above_hull_meV_per_atom": 61, "magnetic_order": "none"}, "notes_on_the_results": {"notes": ["The remaining notes are on the crystal's structure and ground state.", "The crystal lies 61 meV per atom above another structure of this formula, a measured one (COD 1510264) in space group Pbca.", "In r²SCAN+rVV10, a gap as narrow as this crystal's is often half the real one, or less."]}, "run_times": {"this_property": ["Our DFT code, r²SCAN+rVV10 single point with Bader charges (12 atoms, 224 k-points): 11 s on 16 vCPUs (AMD EPYC)."]}}